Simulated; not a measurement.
{"material": "amorphous SiO₂/largely crystalline HfO₂ with an oxide layer of 50% Sn and 50% Ti, at 10.9×10¹⁴ cations/cm²", "family": "thinner and thicker dipole layers between amorphous silica and largely crystalline hafnia", "design": {"dopant": "Ti", "codopant": "Sn", "share": 50, "cations": 12}, "added_cations_1e14_per_cm2": {"Sn": 5.44, "Ti": 5.44}, "method": "Learned potentials made this structure. NEP89 quenched the two films, and PET-MAD relaxed them, and then, with every mass set to 25 u, melted the middle of the stack at 5000 K, held it at 3200 K for 4.5 ps, cooled it to 1400 K in 9 ps and then to 100 K, and relaxed it. r²SCAN at 500 eV (PAW, Γ point, dipole correction) then relaxed it for up to 12 steps, towards 0.12 eV/Å. Atoms tagged 0 stayed where the potentials put them, and those tagged 2 moved as one body. The undoped stacks' and crystalline oxides' values were calculated beforehand in the DFT code, with the same PAW files. A threshold shift is the vacuum step of a blank, which is the same stack with a layer of HfO₂, less this stack's. The blank's layer has as many cations as this one. What HSE06 adds to the blank is taken from a blank with eight. No cell was tested for whether bonds still join the silica to the hafnia.", "check_against_measurements": "At this dose the method failed its check. With La, Al and Y, mean shifts from the blank were 0.37 V off, where predicting no shift gives 0.29, though the three came out in the measured order. From the stack with no layer, which wasn't the check's zero, they were 0.20 V off. The measured values were interpolated or scaled from other doses, and the other elements and quantities are unchecked at this one. No measured shift was compared for Sn. Measured with Ti alone, in other stacks: about +0.25 V for 1 nm of its oxide (Maeng et al., Applied Physics Letters 96, 082905, 2010).", "limits": "There is no silicon channel, gate metal or fixed charge, and the layer was put at the interface by hand. The potentials have no explicit long-range electrostatics. PET-MAD's energies favour large dipoles more than r²SCAN's do, so it probably exaggerates differences between layers. The slab's free faces can set its gap. The melt's height is fixed by an assumed volume for each oxide, which the added thickness mostly repeats.", "note": "This is one small glass. Its step scatters from glass to glass by 0.6 to 1.2 V, depending on the layer, so only the mean of many is a prediction. A state's shares are as the DFT code divides it among the atoms, and another division would give other shares.", "zero_of_the_shifts": "The blank only adds HfO₂ to HfO₂, which should shift nothing, yet its vacuum step lies 0.41 ± 0.05 V from that of the stack with no layer, for an unknown cause. So the zero of these shifts is unsure by about that much, and those from the blank were mostly more negative than the measured ones. This layer's mean shift is negative from the blank and positive from the stack with no layer, so the calculation doesn't show which way it moves a threshold.", "threshold_shift_of_all_cells_V": {"mean": -0.137, "standard_error": 0.065, "cells": 120, "mean_from_the_stack_with_no_layer": 0.294}, "r2SCAN": {"vacuum_step_hafnia_less_silica_eV": -1.759, "slab_gap_eV": 2.843, "highest_filled_state_shares": {"O": 0.95, "Si": 0.01, "Hf": 0.01, "Sn": 0.01, "Ti": 0.03}, "lowest_empty_state_shares": {"O": 0.22, "Si": 0.02, "Hf": 0.0, "Sn": 0.03, "Ti": 0.73}, "threshold_shift_V": -0.266, "largest_force_left_eV_per_angstrom": 0.111, "dopants": {"Sn": {"effective_coordination_number": 4.99, "oxygen_bond_angstrom": 2.025, "share_of_its_oxygens_on_Si": 0.52, "share_of_its_oxygens_on_Hf": 0.38}, "Ti": {"effective_coordination_number": 4.67, "oxygen_bond_angstrom": 1.895, "share_of_its_oxygens_on_Si": 0.46, "share_of_its_oxygens_on_Hf": 0.29}}, "Si_O_Si_bridges": 36, "oxygens_on_one_Si": 24, "O_O_bonds": 0}, "structure_from_the_learned_potentials": {"cell_angstrom": [10.5, 10.5, 31.0], "elements": "O Si Si Si O O O Si O O O O O O O Si O O Si Si O O Si O O Si O O Si O Si O Si O Si O O O Si O O O O O Si Si O O O Si O O O O Si O O Si O O O O O Si O Si O Si Si Si O O O O O Hf O Hf O O Hf Hf Hf Hf Hf O O O Hf O O O O Hf O Hf O O O O O O O O O O O O O Hf O Hf Hf O Hf Hf O O O O Hf Hf O O O Hf O O Hf O Hf Hf Hf O O O Hf O O O O Hf O O Sn O O O O Ti O O O Ti Sn O O O O Sn O O O O Sn O Ti O O O Sn Ti O Ti O O O Ti O Sn", "tags": "111010100110101011000100100011101000011111101111011010101000010100111010111121111111212121222221221212221222122122211111211122211122221122122121111111111111111111111111111111111111", "positions_angstrom": [[6.714, 7.887, 20.002], [3.292, 3.356, 13.066], [9.557, 0.115, 15.61], [6.634, 8.382, 7.754], [6.442, 6.039, 11.47], [3.826, 2.789, 9.069], [4.474, 3.702, 14.069], [9.465, 2.589, 8.522], [0.504, 2.255, 8.058], [4.547, 9.072, 13.507], [2.75, 2.985, 19.505], [0.215, 10.23, 8.016], [2.558, 4.577, 12.387], [9.564, 5.928, 6.335], [3.335, 2.896, 16.579], [0.152, 10.073, 6.38], [0.628, 8.023, 13.06], [5.527, 3.491, 11.082], [8.408, 1.641, 6.085], [4.251, 2.934, 7.529], [5.741, 6.997, 7.756], [8.247, 0.994, 16.085], [5.97, 5.375, 7.677], [7.142, 5.053, 6.613], [7.03, 8.176, 13.001], [5.689, 0.572, 6.347], [8.088, 7.968, 7.211], [10.138, 7.206, 8.645], [9.05, 2.836, 11.509], [0.141, 1.221, 15.141], [6.624, 4.621, 10.712], [8.391, 1.663, 7.72], [4.584, 2.337, 10.442], [6.766, 9.087, 9.196], [2.854, 0.858, 6.393], [1.548, 0.157, 5.721], [4.211, 0.313, 5.677], [1.423, 1.016, 10.205], [10.194, 7.227, 10.296], [0.588, 6.054, 10.951], [5.449, 0.991, 10.17], [3.226, 7.337, 11.95], [3.498, 2.254, 11.725], [4.683, 4.481, 7.23], [7.628, 6.825, 12.29], [3.004, 9.963, 17.078], [1.022, 3.441, 17.189], [9.215, 2.165, 10.046], [3.076, 2.492, 6.468], [7.926, 4.847, 14.781], [0.419, 8.68, 10.542], [6.43, 4.784, 9.113], [8.755, 7.225, 11.164], [9.149, 4.119, 8.125], [6.076, 9.058, 14.019], [2.651, 0.53, 8.003], [2.972, 0.242, 15.662], [9.586, 7.378, 7.112], [9.504, 0.503, 5.687], [8.792, 3.213, 5.686], [6.974, 1.133, 5.496], [2.408, 9.827, 12.093], [6.045, 9.573, 6.841], [3.763, 8.819, 12.118], [5.433, 1.809, 7.384], [8.686, 4.574, 6.632], [7.415, 10.114, 11.284], [6.089, 9.985, 10.375], [0.864, 9.185, 12.009], [1.196, 0.878, 8.637], [9.048, 9.756, 14.329], [10.424, 8.464, 6.214], [8.469, 2.594, 21.819], [7.882, 9.042, 17.716], [3.374, 0.494, 20.07], [8.445, 6.564, 20.216], [10.196, 1.231, 23.688], [3.158, 3.956, 21.302], [10.186, 5.428, 19.838], [10.176, 7.982, 19.586], [8.494, 1.372, 20.177], [10.237, 3.971, 21.363], [3.249, 9.338, 21.395], [6.781, 9.269, 21.415], [6.696, 5.01, 25.077], [8.501, 10.428, 21.63], [4.947, 8.962, 25.441], [4.836, 2.621, 21.764], [4.947, 7.594, 23.971], [6.125, 8.502, 15.5], [3.191, 3.759, 23.491], [6.696, 6.477, 23.682], [10.199, 3.759, 23.494], [10.195, 5.008, 25.08], [3.194, 1.23, 23.686], [10.228, 9.286, 21.287], [4.943, 3.712, 25.442], [1.448, 8.958, 25.443], [7.642, 3.337, 14.275], [10.195, 6.478, 23.687], [6.667, 2.61, 19.931], [1.448, 3.711, 25.454], [1.445, 0.901, 25.503], [8.446, 0.905, 25.502], [5.445, 6.831, 18.038], [8.442, 6.156, 25.5], [6.703, 3.757, 23.494], [4.947, 0.903, 25.496], [5.789, 2.212, 15.929], [4.946, 2.344, 23.97], [6.703, 9.007, 23.488], [9.986, 4.916, 17.464], [1.445, 7.593, 23.968], [1.444, 6.155, 25.501], [8.446, 7.595, 23.969], [1.422, 1.322, 19.861], [4.924, 5.135, 21.588], [8.438, 5.095, 21.634], [1.485, 2.603, 21.782], [3.38, 5.424, 16.53], [10.196, 10.255, 25.074], [4.937, 6.676, 20.179], [2.532, 8.404, 16.88], [6.694, 5.401, 19.863], [3.197, 6.479, 23.686], [6.698, 10.258, 25.073], [10.198, 9.007, 23.487], [5.073, 10.341, 21.722], [6.666, 4.012, 21.408], [1.446, 10.388, 21.393], [1.445, 2.346, 23.977], [8.448, 2.348, 23.975], [3.195, 10.254, 25.073], [8.451, 3.713, 25.452], [1.783, 6.289, 14.647], [8.564, 7.878, 21.8], [3.195, 5.007, 25.078], [6.699, 1.229, 23.683], [1.336, 7.863, 21.752], [4.947, 6.155, 25.504], [8.449, 8.961, 25.444], [1.525, 6.573, 20.079], [3.195, 9.006, 23.486], [4.93, 7.864, 21.855], [1.665, 6.319, 12.638], [10.103, 0.168, 19.698], [10.186, 9.675, 16.759], [0.016, 6.991, 16.762], [10.202, 2.633, 19.862], [4.804, 3.788, 15.944], [1.503, 5.165, 21.537], [8.076, 4.096, 11.238], [10.483, 0.051, 12.31], [7.098, 1.72, 14.903], [6.005, 8.638, 17.449], [4.512, 9.893, 17.779], [8.41, 1.72, 12.54], [3.299, 5.406, 19.704], [6.585, 5.124, 15.759], [1.76, 1.804, 16.043], [8.08, 5.871, 13.526], [0.037, 3.102, 12.068], [5.085, 4.086, 17.82], [2.198, 2.312, 13.784], [1.328, 1.588, 12.071], [1.953, 0.527, 17.912], [2.818, 4.311, 17.928], [6.778, 0.13, 19.772], [3.204, 7.935, 19.929], [1.5, 5.729, 18.092], [6.783, 5.175, 17.804], [8.442, 10.446, 12.714], [8.428, 6.514, 18.093], [1.951, 6.746, 16.332], [8.347, 3.935, 18.029], [9.28, 4.893, 15.629], [6.656, 0.12, 13.844], [9.528, 8.26, 17.708], [4.816, 9.166, 10.94], [5.167, 1.267, 20.246]]}, "structure_after_r2SCAN": {"cell_angstrom": [10.5, 10.5, 31.0], "elements": "O Si Si Si O O O Si O O O O O O O Si O O Si Si O O Si O O Si O O Si O Si O Si O Si O O O Si O O O O O Si Si O O O Si O O O O Si O O Si O O O O O Si O Si O Si Si Si O O O O O Hf O Hf O O Hf Hf Hf Hf Hf O O O Hf O O O O Hf O Hf O O O O O O O O O O O O O Hf O Hf Hf O Hf Hf O O O O Hf Hf O O O Hf O O Hf O Hf Hf Hf O O O Hf O O O O Hf O O Sn O O O O Ti O O O Ti Sn O O O O Sn O O O O Sn O Ti O O O Sn Ti O Ti O O O Ti O Sn", "tags": "111010100110101011000100100011101000011111101111011010101000010100111010111121111111212121222221221212221222122122211111211122211122221122122121111111111111111111111111111111111111", "positions_angstrom": [[6.99, 7.803, 19.749], [3.391, 3.378, 12.929], [9.81, 0.035, 15.406], [6.634, 8.382, 7.754], [6.538, 6.056, 11.444], [3.826, 2.789, 9.069], [4.594, 3.732, 13.904], [9.465, 2.589, 8.522], [0.504, 2.255, 8.058], [4.646, 9.055, 13.491], [3.003, 2.892, 19.279], [0.215, 10.23, 8.016], [2.66, 4.573, 12.205], [9.564, 5.928, 6.335], [3.617, 2.833, 16.399], [0.152, 10.073, 6.38], [0.716, 7.983, 13.017], [5.527, 3.524, 11.085], [8.408, 1.641, 6.085], [4.251, 2.934, 7.529], [5.741, 6.997, 7.756], [8.6, 1.077, 15.83], [5.97, 5.375, 7.677], [7.142, 5.053, 6.613], [7.132, 8.254, 12.88], [5.689, 0.572, 6.347], [8.088, 7.968, 7.211], [10.138, 7.206, 8.645], [9.062, 2.778, 11.526], [0.476, 1.012, 14.843], [6.66, 4.617, 10.704], [8.391, 1.663, 7.72], [4.626, 2.353, 10.408], [6.766, 9.087, 9.196], [2.854, 0.858, 6.393], [1.548, 0.157, 5.721], [4.211, 0.313, 5.677], [1.45, 1.027, 10.202], [10.276, 7.24, 10.26], [0.614, 6.025, 10.907], [5.531, 1.048, 10.107], [3.284, 7.395, 11.882], [3.553, 2.208, 11.679], [4.683, 4.481, 7.23], [7.728, 6.886, 12.199], [3.293, 9.934, 16.874], [1.27, 3.368, 16.926], [9.228, 2.134, 10.048], [3.076, 2.492, 6.468], [8.147, 4.901, 14.602], [0.592, 8.643, 10.5], [6.43, 4.784, 9.113], [8.832, 7.326, 11.087], [9.149, 4.119, 8.125], [6.185, 9.069, 13.97], [2.651, 0.53, 8.003], [3.276, 0.229, 15.467], [9.586, 7.378, 7.112], [9.504, 0.503, 5.687], [8.792, 3.213, 5.686], [6.974, 1.133, 5.496], [2.463, 9.87, 12.143], [6.045, 9.573, 6.841], [3.825, 8.869, 12.115], [5.433, 1.809, 7.384], [8.686, 4.574, 6.632], [7.472, 10.174, 11.19], [6.119, 10.036, 10.331], [0.956, 9.16, 11.983], [1.196, 0.878, 8.637], [9.163, 9.618, 14.233], [10.424, 8.464, 6.214], [8.748, 2.472, 21.573], [8.166, 9.001, 17.501], [3.635, 0.405, 19.883], [8.727, 6.453, 19.993], [10.476, 1.098, 23.45], [3.434, 3.835, 21.077], [10.458, 5.316, 19.608], [10.456, 7.873, 19.376], [8.772, 1.252, 19.934], [10.51, 3.852, 21.126], [3.525, 9.234, 21.173], [7.056, 9.156, 21.185], [6.976, 4.877, 24.838], [8.769, 10.314, 21.387], [5.227, 8.829, 25.203], [5.116, 2.492, 21.523], [5.228, 7.461, 23.732], [6.291, 8.425, 15.409], [3.472, 3.626, 23.252], [6.976, 6.344, 23.444], [10.479, 3.626, 23.255], [10.476, 4.875, 24.841], [3.474, 1.097, 23.447], [10.506, 9.173, 21.063], [5.223, 3.579, 25.203], [1.729, 8.825, 25.204], [7.874, 3.439, 13.999], [10.475, 6.345, 23.448], [6.943, 2.494, 19.694], [1.728, 3.578, 25.215], [1.725, 0.768, 25.265], [8.726, 0.772, 25.264], [5.69, 6.761, 17.853], [8.722, 6.023, 25.262], [6.983, 3.624, 23.255], [5.227, 0.77, 25.257], [6.111, 2.25, 15.669], [5.226, 2.211, 23.731], [6.983, 8.874, 23.249], [10.252, 4.829, 17.254], [1.725, 7.46, 23.729], [1.725, 6.022, 25.262], [8.727, 7.462, 23.73], [1.691, 1.212, 19.646], [5.203, 5.007, 21.363], [8.717, 4.977, 21.405], [1.757, 2.476, 21.547], [3.652, 5.388, 16.346], [10.476, 10.122, 24.835], [5.2, 6.558, 19.962], [2.816, 8.375, 16.679], [6.969, 5.302, 19.655], [3.478, 6.346, 23.448], [6.978, 10.125, 24.834], [10.478, 8.874, 23.248], [5.355, 10.23, 21.485], [6.945, 3.89, 21.173], [1.719, 10.261, 21.176], [1.725, 2.213, 23.739], [8.728, 2.215, 23.736], [3.475, 10.122, 24.834], [8.731, 3.58, 25.213], [1.978, 6.193, 14.51], [8.833, 7.76, 21.569], [3.475, 4.874, 24.839], [6.98, 1.096, 23.444], [1.608, 7.738, 21.53], [5.228, 6.022, 25.265], [8.729, 8.828, 25.205], [1.795, 6.464, 19.871], [3.475, 8.874, 23.247], [5.224, 7.748, 21.62], [1.761, 6.302, 12.524], [10.386, 0.051, 19.478], [10.453, 9.63, 16.58], [0.301, 6.922, 16.602], [10.469, 2.529, 19.617], [5.065, 3.758, 15.726], [1.773, 5.041, 21.314], [8.089, 4.037, 11.227], [10.518, -0.002, 12.223], [7.431, 1.768, 14.632], [6.283, 8.59, 17.36], [4.79, 9.875, 17.607], [8.466, 1.619, 12.565], [3.569, 5.306, 19.499], [6.8, 5.122, 15.574], [2.017, 1.758, 15.818], [8.28, 6.003, 13.426], [0.05, 3.054, 12.088], [5.322, 4.036, 17.632], [2.293, 2.395, 13.717], [1.36, 1.561, 12.078], [2.224, 0.464, 17.706], [3.127, 4.24, 17.725], [7.04, 0.006, 19.516], [3.474, 7.835, 19.713], [1.778, 5.637, 17.885], [7.038, 5.108, 17.601], [8.524, 10.303, 12.621], [8.684, 6.449, 17.877], [2.233, 6.698, 16.171], [8.602, 3.875, 17.816], [9.505, 4.905, 15.442], [6.795, 0.102, 13.792], [9.809, 8.195, 17.505], [4.84, 9.27, 10.934], [5.441, 1.15, 19.994]]}, "run_times": ["melt and quench of 2 cells with the learned potential PET-MAD, 64 runs (180 atoms): 2,502 to 6,397 s each on 4 vCPUs (AMD EPYC, Intel Xeon).", "r²SCAN relaxation, 127 runs (180 atoms): 124 to 801 s each on 16 vCPUs (AMD EPYC, Intel Xeon).", "HSE06 single point, 4 runs (180 atoms): 538 to 1,555 s each on 16 vCPUs (AMD EPYC, Intel Xeon)."]}